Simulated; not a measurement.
{"formula": "Ni5InP", "space_group": "P4/mmm", "property": "surface energy and work function", "of": {"face": "(1 0 0)", "termination": "half a plane of Ni2In, with Ni3P at 1.83 Å beneath it as cut"}, "method": {"name": "r²SCAN on a slab", "program": "dft", "known_error": "In our r²SCAN tests, work functions were 0.2 eV too low on average and up to 0.7 (37 faces of 16 crystals), and five elements' mean surface energies within 21% of measurement; compounds' are untested."}, "notes": ["The slab has no spin, so any moment that Ni would take up at the face is left out.", "The surface stress is rough: in our test on one face of a metal, it went from 0.8 to 1.9 N/m with the mesh and the thickness.", "The cut leaves half of one plane on each side, and a face that ends in a whole plane can have very different values.", "The cut breaks 30.1 Ni–Ni (2.54 to 2.64 Å), 17.2 Ni–In (2.58 to 2.64 Å) and 8.6 Ni–P (2.22 Å) bonds per nm², for the two new faces together.", "The slab is bare and stoichiometric. A learned potential (PET-OMat) chose its cut and starting positions, from which r²SCAN relaxed it. A reconstruction may have been missed, and no other thickness was tried."], "structure": {"cell": {"a": 3.652, "c": 6.368}, "sites": [["Ni", "1a", 0, 0, 0], ["Ni", "4i", 0, 0.5, 0.3004], ["In", "1c", 0.5, 0.5, 0], ["P", "1b", 0, 0, 0.5]], "relaxed_in": "r²SCAN", "starting_structure": "a calculated one, made by putting other elements into a structure from the Materials Project or the Crystallography Open Database and relaxing it with the learned potential PET-OMat", "slab": {"atoms": 56, "thickness_A": 14.6, "surface_cell": {"a": 3.65, "b": 12.74, "gamma": 90.0}}}, "values": {"surface_energy_J_per_m2": 2.0, "work_function_eV": 4.36, "tensile_surface_stress_averaged_over_directions_N_per_m": 1.5, "outer_atoms_move_out_from_slab_middle_A": {"Ni": -0.24, "In": 0.15}}, "ground_state": {"method": "r²SCAN", "program": "dft", "energy_above_hull_meV_per_atom": 0, "magnetic_order": "none"}, "notes_on_the_results": {"notes": ["Another cut of this face gives 1.98 J/m², as the mean of its two sides."]}, "run_times": {"this_property": ["The learned potential PET-OMat, first guess at the structure, which DFT may not use (7 atoms): 13 s on 4 vCPUs (AMD EPYC).", "The learned potential PET-OMat, screening and relaxations of candidate slabs, 4 runs (at most 112 atoms): from 31 s (1 face) to 4.4 min (13 faces) on 16 vCPUs, summing to 6.5 min.", "r²SCAN relaxation in a fixed cell, 5 runs (cell with vacuum): from 23 s (28 atoms, 49 k-points, 4 steps) to 60 s (56 atoms, 30 k-points, 4 steps) on 16 vCPUs, summing to 3.3 min.", "r²SCAN single point, 8 runs: from 14 s (14 atoms, 1,350 k-points) to 2.8 min (56 atoms, 64 k-points, cell with vacuum) on 16 vCPUs, summing to 6.3 min.", "r²SCAN single point, 2 runs (7 atoms): 68 s (2,430 k-points) and 87 s (2,520 k-points) on 4 vCPUs (Intel Xeon).", "Together these used 4.5 vCPU-hours.", "These runs were for 5 cuts of its faces together."]}}